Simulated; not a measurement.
{"formula": "Cu2Mg7O9", "space_group": "P-1", "property": "effective masses", "method": {"name": "r²SCAN without spin–orbit coupling or phonons, as the bare bands' conductivity masses, averaged over each edge's carriers at 300 K", "program": "The DFT code and BoltzTraP2 26.3.1", "known_error": "We have no test on magnets or on bands as narrow as its electrons' and holes', whose masses depend strongly on the functional, and whose real carriers often hop as small polarons."}, "notes": ["A carrier's mass is the harmonic mean over directions.", "The distance to the next band is the least at one k-point, among the states within 0.1 eV of the edge.", "The moments are held in their order, which a real crystal may have lost at 300 K. Another order, even of nearly the same energy, can halve or double a heavy mass.", "Coordinates of k are in the reciprocal axes of the conventional cell.", "The remaining notes are on the crystal's structure and ground state.", "r²SCAN can choose the wrong magnetic order, or give one to a crystal that really has none."], "caution": "Some of these results are doubtful; see the notes after them.", "structure": {"cell": {"a": 3.015, "b": 7.309, "c": 7.769, "alpha": 90.78, "beta": 98.83, "gamma": 93.35}, "sites": [["Cu", "2i", 0.1089, 0.6661, 0.2222], ["Mg", "1a", 0, 0, 0], ["Mg", "2i", 0.2341, 0.3334, 0.4474], ["Mg", "2i", 0.337, 0.0022, 0.6701], ["Mg", "2i", 0.4321, 0.6674, 0.8875], ["O", "1c", 0, 0.5, 0], ["O", "2i", 0.122, 0.1654, 0.2243], ["O", "2i", 0.2166, 0.8338, 0.442], ["O", "2i", 0.2824, 0.5081, 0.6632], ["O", "2i", 0.4987, 0.838, 0.1052]], "relaxed_in": "r²SCAN", "starting_structure": "a calculated one from the Alexandria database"}, "values": {"electron_mass_mₑ": 7.2, "electron_masses_by_direction_mₑ": {"at 33° from c": 4.3, "at 23° from the normal to the ac plane": 6.3, "at 29° from the normal to the bc plane": 37}, "electron_density_of_states_mass_mₑ": 10, "effective_density_of_conduction_states_at_300_K_per_cm3": 8.5e+20, "conduction_bottom_at": "near k = (0.19, 0.45, −0.28)", "distance_to_the_next_conduction_band_of_its_spin_eV": 3.1, "hole_mass_mₑ": 9.9, "hole_masses_by_direction_mₑ": {"at 4° from a": 4.4, "at 11° from b": 19, "at 11° from the normal to the ab plane": 40}, "hole_density_of_states_mass_mₑ": 12, "effective_density_of_valence_states_at_300_K_per_cm3": 1.1e+21, "valence_top_at": "near k = (0.48, 0.17, −0.04)", "distance_to_the_next_valence_band_of_its_spin_eV": 0.5}, "ground_state": {"method": "r²SCAN", "program": "dft", "energy_above_hull_meV_per_atom": 47, "magnetic_order": "antiferromagnetic"}, "notes_on_the_results": {"notes": ["HSE06 puts the valence top at Γ, so the holes' masses may differ from these.", "The gap of these bands, 1.10 eV, is well under HSE06's, 3.60, but HSE06 can overstate the gaps of such compounds, so either may be the nearer.", "The remaining notes are on the crystal's structure and ground state.", "The crystal's relaxation began in space group C2/m with 18 atoms in the primitive cell, and didn't keep that symmetry.", "Against the structure on which the magnetic orders were first compared, the lowest one's relaxation strains the crystal by up to 4.7% and shifts atoms by up to 0.16 Å.", "Without a U, the gap in r²SCAN of a compound with moments on an open d shell can be several times too narrow."]}, "run_times": {"this_property": ["r²SCAN single point with band energies, 5 runs (18 atoms, 240 k-points, spin-polarised): from 30 s (bands at 2 k-points) to 55 s (bands at 320 k-points) on 16 vCPUs (AMD EPYC), summing to 3.9 min.", "BoltzTraP2, band interpolation and Boltzmann transport (18 atoms, 4 bands, 420 irreducible k-points): 4 s on 4 vCPUs (AMD EPYC).", "Together these used 63 vCPU-minutes."]}}